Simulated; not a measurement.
{"formula": "C16H13NO7Zn", "space_group": "P-1", "property": "spin–orbit splittings at the band edges", "method": {"name": "r²SCAN with spin–orbit coupling", "program": "dft", "known_error": "In our tests on 11 semiconductors with no atom heavier than tellurium, r²SCAN's split-off energies were typically 5% under the measured ones (in Carrier and Wei, arXiv:cond-mat/0403409), while its gaps are usually too narrow, and its spin splittings have had only one test against measurement (Sakano et al., arXiv:1205.3005)."}, "notes": ["The bands, and so the gap, were made self-consistent with spin–orbit coupling, with no atom moved.", "The crystal has an inversion, which with time reversal keeps every level twofold, so no band's spins are split.", "Coordinates of k are in the reciprocal axes of the conventional cell.", "The remaining notes are on the crystal's structure and ground state.", "The gap in r²SCAN+rVV10 is typically 20 to 30% too narrow, by our tests."], "structure": {"cell": {"a": 7.724, "b": 9.699, "c": 10.425, "alpha": 98.03, "beta": 94.03, "gamma": 113.55}, "sites": [["N", "2i", 0.1599, 0.3942, 0.1984], ["H", "2i", 0.0442, 0.5294, 0.3059], ["H", "2i", 0.0649, 0.1054, 0.8999], ["H", "2i", 0.1113, 0.8792, 0.2775], ["H", "2i", 0.1614, 0.1133, 0.7731], ["H", "2i", 0.1494, 0.6035, 0.1705], ["H", "2i", 0.1582, 0.4379, 0.5354], ["H", "2i", 0.2793, 0.9564, 0.0592], ["H", "2i", 0.2633, 0.4444, 0.8806], ["H", "2i", 0.3322, 0.9756, 0.3381], ["H", "2i", 0.3218, 0.2081, 0.2555], ["H", "2i", 0.4091, 0.6799, 0.2969], ["H", "2i", 0.4497, 0.1089, 0.8753], ["H", "2i", 0.4552, 0.3586, 0.9666], ["Zn", "2i", 0.1654, 0.8898, 0.5266], ["C", "2i", 0.0517, 0.2555, 0.1174], ["C", "2i", 0.0647, 0.4984, 0.2047], ["C", "2i", 0.1186, 0.5935, 0.8839], ["C", "2i", 0.1249, 0.7362, 0.934], ["C", "2i", 0.244, 0.1996, 0.5644], ["C", "2i", 0.2783, 0.8461, 0.0209], ["C", "2i", 0.2679, 0.5558, 0.9195], ["C", "2i", 0.296, 0.4721, 0.5925], ["C", "2i", 0.3421, 0.4373, 0.2656], ["C", "2i", 0.3409, 0.7429, 0.6142], ["C", "2i", 0.3634, 0.3638, 0.6169], ["C", "2i", 0.4098, 0.328, 0.2897], ["C", "2i", 0.4238, 0.6659, 0.0052], ["C", "2i", 0.4289, 0.809, 0.0561], ["C", "2i", 0.4101, 0.626, 0.6411], ["C", "2i", 0.4574, 0.5921, 0.312], ["O", "2i", 0.0843, 0.153, 0.8225], ["O", "2i", 0.1114, 0.1625, 0.4716], ["O", "2i", 0.0975, 0.1481, 0.0916], ["O", "2i", 0.1658, 0.6969, 0.5667], ["O", "2i", 0.2157, 0.8842, 0.3423], ["O", "2i", 0.2842, 0.1027, 0.6169], ["O", "2i", 0.4499, 0.8827, 0.635]], "relaxed_in": "r²SCAN+rVV10", "starting_structure": "a measured one from the Crystallography Open Database"}, "values": {"r²SCAN_gap_without_the_coupling_eV": 2.87, "r²SCAN_gap_with_the_coupling_eV": 2.88, "valence_top_at": "zone-boundary point k = (0.5, 0, −0.5)", "conduction_bottom_at": "near k = (0.21, −0.12, 0.04)", "valence_spin_splitting_meV": 0, "valence_spin_splitting_coefficient_α_eV_Å": 0, "conduction_spin_splitting_meV": 0, "conduction_spin_splitting_coefficient_α_eV_Å": 0}, "ground_state": {"method": "r²SCAN+rVV10", "program": "dft", "energy_above_hull_meV_per_atom": 160, "magnetic_order": "none"}, "notes_on_the_results": {"notes": ["Without the coupling, neither edge is a threefold level that lies clear of the other bands, so no split-off energy is given.", "The remaining notes are on the crystal's structure and ground state.", "Its volume ends 6% smaller than in the measured structure from which it began. The calculation leaves out thermal and zero-point expansion."]}, "run_times": {"this_property": ["r²SCAN single point, 2 runs (76 atoms): 10 s (18 k-points) and 21 s (60 k-points) on 16 vCPUs (AMD EPYC).", "r²SCAN single point with band energies, 2 runs (76 atoms, 18 k-points): 27 s (bands at 59 k-points) and 30 s (bands at 66 k-points) on 16 vCPUs (AMD EPYC).", "r²SCAN+SOC single point with band energies (76 atoms, 18 k-points, with a search for the band edges over many further k-points): 44 s on 16 vCPUs (AMD EPYC).", "Together these used 35 vCPU-minutes."]}}